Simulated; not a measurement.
{"formula": "K2TlBiF6", "space_group": "R3", "property": "spin–orbit splittings at the band edges", "method": {"name": "r²SCAN with spin–orbit coupling", "program": "dft", "known_error": "In our tests on 11 semiconductors with no atom heavier than tellurium, r²SCAN's split-off energies were typically 5% under the measured ones (in Carrier and Wei, arXiv:cond-mat/0403409), while its gaps are usually too narrow, and its spin splittings have had only one test against measurement (Sakano et al., arXiv:1205.3005)."}, "notes": ["The bands, and so the gap, were made self-consistent with spin–orbit coupling, with no atom moved.", "Coordinates of k are in the reciprocal axes of the conventional cell.", "The remaining notes are on the crystal's structure and ground state.", "Without spin–orbit coupling, the gap in r²SCAN of a compound of Pb, Bi or Po can be far wider than the real one, as it is in PbTe and Bi₂Te₃.", "With spin–orbit coupling a gap in r²SCAN is usually too narrow, so it needn't be nearer the real one than the gap without."], "values": {"r²SCAN_gap_without_the_coupling_eV": 4.46, "r²SCAN_gap_with_the_coupling_eV": 3.97, "valence_top_at": "near k = (0.02, 0, 0.02)", "conduction_bottom_at": "near k = (0.08, 0.46, 0.97)", "valence_spin_splitting_meV": 7, "valence_spin_splitting_coefficient_α_eV_Å": 0.15, "conduction_spin_splitting_meV": 57, "conduction_spin_splitting_coefficient_α_eV_Å": 0.39}, "structure": {"cell": {"a": 6.666, "c": 15.768}, "sites": [["K", "3a", 0, 0, 0], ["K", "3a", 0, 0, 0.4927], ["Tl", "3a", 0, 0, 0.2284], ["Bi", "3a", 0, 0, 0.7245], ["F", "9b", -0.0161, 0.3683, 0.4462], ["F", "9b", 0.0911, 0.6706, 0.2982]], "relaxed_in": "r²SCAN", "starting_structure": "a calculated one from the Alexandria database"}, "ground_state": {"method": "r²SCAN", "program": "dft", "energy_above_hull_meV_per_atom": 40, "magnetic_order": "none"}, "notes_on_the_results": {"notes": ["Without the coupling, neither edge is a threefold level that lies clear of the other bands, so no split-off energy is given.", "Spins at the valence edge: the band's two branches lie 6.9 meV apart. The edge lies 0.024 Å⁻¹ from Γ, where time reversal makes them meet, and 1.8 meV higher than the band there. Near Γ they part by 2αk, with a linear coefficient α of 0.15 eV Å across [0 0 1] and next to nothing along it. The spins circle round the point at right angles to k, in Rashba's pattern. Their component along any one axis makes up at most 50% of their squared length, with each direction of k weighted by its splitting squared. Rashba's pattern makes up 88% of the spins' squared length, with the same weights.", "Spins at the conduction edge: the band's two branches lie 57 meV apart. The edge lies 0.080 Å⁻¹ from the zone-boundary point k = (0, 0.5, 1), where time reversal makes them meet, and 17 meV lower than the band there. Near that point they part by 2αk, with a linear coefficient α of 0.39 eV Å roughly along [1 0 0] and next to nothing across it. The spins keep mostly to one axis, roughly along [1 0 0]. Their component along it makes up 99% of their squared length, with each direction of k weighted by its splitting squared. The points that are equivalent to it, or nearly, have other axes, and over them all the share is 48%. Rashba's pattern makes up 1% of the spins' squared length, with the same weights."]}, "run_times": {"this_property": ["r²SCAN+SOC single point with band energies (10 atoms, 4×4×4 k-mesh, with a search for the band edges over many further k-points): 36 s on 16 vCPUs (Intel Xeon)."]}}